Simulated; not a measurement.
{"property": "XPS core-level shifts at a defect", "host": "zinc-blende GaP", "formula": "GaP", "space_group": "F-43m", "defect": "Li on a site of Ga", "symbol": "Li_Ga(-2)", "charge": -2, "series": ["Core-level shifts of the host's atoms around a guest on a site of Ga in zinc-blende GaP"], "method": "Every value is calculated by DFT, and not measured, in the plane-wave PAW program VASP 6.6.1. The cell has 216 sites, on a lattice from r²SCAN in our DFT code, with one mean-value k-point, a cutoff of 410 eV, a finer grid for the density than usual and the PAW files Ga_GW, Li_GW and P_GW. The Ga that gets a hole has Ga_d_GW instead, whose d shell is in the valence, both with the hole and without, but not in the relaxation or the table of atoms. The start is the lowest state of this charge in an earlier search of many sites, shapes and spins, in r²SCAN and HSE06. Its relaxation is in the meta-GGA r²SCAN, as a closed shell. That state's bonds, charges and core levels are used to choose at most three atoms, within 5.5 Å of the defect. On that structure, r²SCAN, the screened hybrid HSE06 and the GGA PBEsol give each one's binding energy as the difference of two total energies (ΔSCF), without and with a whole core hole. Its electron leaves the cell, the valence electrons relax, and the atoms and the other core electrons are held. The hole has no spin, and there is no spin–orbit coupling. Such an energy holds a constant of the PAW file, so only its shift is given, from a reference in the same supercell. Our own code aligns each cell with the perfect one by its far atoms' core levels, and takes out the potential of a charged defect's images, as Kumagai and Oba's point charges (Phys. Rev. B 89, 195205) in the crystal's calculated static permittivity. Bader charges are from critic2, with the smooth valence density summed in the whole density's basins, so they can differ from all-electron ones. The warm-ups start from neutral atoms' density, which in a charged cell draws a harmless warning from VASP's mixer (BRMIX).", "definitions": "A positive shift is to a higher binding energy. It's that between two peaks of one sample, with one Fermi level, in the limit of few defects. A defect that moves the Fermi level also moves all the peaks together, which isn't counted. A charged defect's own potential is counted, with no screening by free carriers or by a nearby defect of the other sign. The initial-state part is from the Kohn–Sham core level in the ground state, and the screening part is the rest, which is negative where the electrons screen the hole better than at the reference. The final state is the one that an SCF with a closed shell reached, and there are no satellites, widths or intensities. Few atoms lie beside a dilute defect, so a shift doesn't show that its peak could be seen. A small v is a vacancy.", "lab_check": "This method missed its lab check, whose mark was a mean miss of 25%. On 36 shifts of a host's atom with one or two known bonds changed, r²SCAN's mean miss was 0.63 eV, or 56% of the measured shifts' mean size (59% in HSE06 and 52% in PBEsol). Of the 34 that were measured at 0.3 eV or more, it gave 33 the right sign and 1 almost no shift, but it gave the smaller shift of Si–H in silicon the wrong sign. All are lines of O, C, Si, Ge or As, so no metal's line was checked, and none was measured at a lone defect in a bulk crystal. They are of the same bond at a surface, at an interface or in a film, where its strain, screening and charge differ. Our shift was too large in 13 of the 14 where our defect was charged (mostly O–H), and too small in 15 of the 22 where it was neutral. On 6 shifts between two forms of a guest, mostly in heavily doped or implanted samples, r²SCAN's mean miss was 2.55 eV (89%), with every sign right. Most of that miss is from two shifts in SiO₂ between forms of opposite charge, which it made about 2.5 times too large.", "known_error": "In our tests in r²SCAN, a cell about twice as large moved 35 shifts at 16 charged defects by a mean 0.02 eV (1.5% of their mean size) and at most 0.08, and 12 shifts at 6 neutral ones by a mean 0.04 eV (6%) and at most 0.15, at a deep defect in silicon. A cutoff of 600 eV with harder PAW files for the light elements moved 20 shifts by a mean 0.01 eV (0.7%). Like atoms' core levels in the perfect cells differ by up to 0.04 eV, and mostly by under 0.01, so a shift of under 0.1 eV means little. Searching 47 defects again, with three times the random moves, found a state that was over 0.1 eV lower at 5 of their 154 stable charges (3%), all in oxides.", "notes": ["Li's own line isn't given, as this defect is the reference for Li's other forms in this crystal.", "With one k-point, atoms that should be alike beside a deep defect in silicon can differ in their places and shifts, and the most shifted of them is the one given. This host has shown the same error.", "In our tests on a few gas molecules, the frozen core of this PAW file for P made P 2p shifts about 8% larger than all-electron ΔSCF's in PySCF."], "lines": [{"line": "P 2p", "atom": "P3", "which": "the P whose bonds the defect changes most, or one of several such, which is on or near a site of its own, 2.3 Å from the nearest part of the defect", "neighbours_in_r²SCAN": "3 Ga at 2.31 Å and 1 Li at 2.35 Å", "Bader_charge_in_r²SCAN_e": -0.89, "against": "the line of P in the perfect crystal", "shift_eV": {"r²SCAN": -1.32, "HSE06": -1.33, "PBEsol": -1.23}, "agreement_between_methods": "The three methods agree on the sign. They span 0.10 eV, or 8% of their mean size.", "parts_in_r²SCAN_eV": {"initial_state": -1.4, "screening": 0.08}, "alignment_and_images_included_in_r²SCAN_eV": -0.45, "reference_sites_in_r²SCAN": [{"neighbours": "4 Ga at 2.36 Å", "Bader_charge_e": -0.8}]}, {"line": "Ga 2p", "atom": "Ga9", "which": "of the Ga at and around the defect, the one with the largest initial-state shift, which is on or near a site of its own, 3.8 Å from the nearest part of the defect", "neighbours_in_r²SCAN": "4 P at 2.31 to 2.38 Å", "Bader_charge_in_r²SCAN_e": 0.79, "against": "the line of Ga in the perfect crystal", "shift_eV": {"r²SCAN": -0.67, "HSE06": -0.68, "PBEsol": -0.64}, "agreement_between_methods": "The three methods agree on the sign. They span 0.04 eV, or 6% of their mean size.", "parts_in_r²SCAN_eV": {"initial_state": -0.67, "screening": 0.0}, "alignment_and_images_included_in_r²SCAN_eV": -0.44, "reference_sites_in_r²SCAN": [{"neighbours": "4 P at 2.36 Å", "Bader_charge_e": 0.8}]}], "structure_in_r²SCAN": {"shape": "One Li lies on a 4-fold site of Ga, with 4 P at 2.35 Å.", "largest_force_eV_per_Å": 0.02, "triplet_above_the_closed_shell_at_this_structure_and_k_point_eV": 2.04, "nearest_and_most_shifted_atoms": {"columns": "atom, x, y and z (Å from the defect's middle), Bader charge (e), and initial-state shift (eV; Ga 2p and P 2p) from its own site in the perfect crystal, or for one of the defect's own atoms from its reference. The initial-state shifts of Ga are rough here, with the d shell frozen, which has moved them by up to 0.6 eV, or more than their size", "rows": ["Li1 0.000 0.000 0.000 +0.81 –", "P2 1.350 -1.353 -1.361 -0.89 -1.40", "P3 1.350 1.361 1.353 -0.89 -1.40", "P4 -1.363 -1.352 1.352 -0.89 -1.40", "P5 -1.358 1.355 -1.355 -0.89 -1.39", "Ga6 2.696 -2.700 -0.053 +0.79 -0.68", "Ga7 2.697 0.053 2.700 +0.79 -0.68", "Ga8 -0.056 -2.700 2.700 +0.79 -0.68", "Ga9 2.698 -0.047 -2.705 +0.79 -0.69", "Ga10 2.699 2.706 0.047 +0.79 -0.69", "Ga11 -0.053 2.703 -2.703 +0.79 -0.69", "Ga12 0.044 2.706 2.702 +0.79 -0.69", "Ga13 0.044 -2.702 -2.706 +0.79 -0.69", "Ga14 -2.706 0.050 -2.703 +0.79 -0.69", "Ga15 -2.706 2.703 -0.050 +0.79 -0.69", "Ga16 -2.708 -2.701 0.047 +0.79 -0.69"]}, "primitive_cell_Å": ["2.7260 -2.7260 0.0000", "-2.7260 0.0000 -2.7260", "2.7260 2.7260 0.0000"], "supercell_matrix": [[-3, -6, -3], [-3, 0, 3], [-3, 0, -3]], "nearest_image_Å": 16.4}, "run_times": ["r²SCAN relaxation in VASP, with core levels and a triplet's single point (216 atoms): 1,116 s on 16 vCPUs (Intel Xeon).", "r²SCAN relaxation of the perfect cell in VASP, with core levels (216 atoms): 505 s on 16 vCPUs (AMD EPYC).", "r²SCAN single point in VASP, and its Bader charges in critic2, 2 runs (216 atoms): 823 to 921 s each on 16 vCPUs (AMD EPYC).", "r²SCAN single points without a core hole and with each, in VASP, from a semilocal warm-up, 4 runs (216 atoms): 906 to 1,018 s each on 16 vCPUs (AMD EPYC, Intel Xeon).", "HSE06 single point without a core hole, in VASP, from a semilocal warm-up, 4 runs (216 atoms): 1,991 to 2,429 s each on 16 vCPUs (AMD EPYC, Intel Xeon).", "HSE06 single point with a core hole, in VASP, from a semilocal warm-up, 4 runs (216 atoms): 1,721 to 2,580 s each on 16 vCPUs (AMD EPYC).", "PBEsol single points without a core hole and with each, in VASP, from a semilocal warm-up, 4 runs (216 atoms): 366 to 544 s each on 16 vCPUs (AMD EPYC).", "PBEsol single point without a core hole, in VASP, from a semilocal warm-up (216 atoms): 176 s on 16 vCPUs (Intel Xeon)."]}